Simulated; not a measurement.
{"formula": "BiWSbO6", "space_group": "C2", "property": "elastic stiffness", "method": {"name": "r²SCAN, from the stresses under small strains with the atoms relaxed, at 0 K", "program": "dft", "known_error": "In our tests of r²SCAN on semiconductors and insulators without moments, the bulk modulus was typically 6% from the measured one (167 crystals), and the shear modulus 4%, mostly too high (57)."}, "notes": ["The values leave out spin–orbit coupling.", "The remaining notes are on the crystal's structure and ground state.", "With spin–orbit coupling a gap in r²SCAN is usually too narrow, so it needn't be nearer the real one than the gap without."], "caution": "Some of these results are doubtful; see the notes after them.", "values": {"bulk_modulus_GPa": null, "shear_modulus_GPa": null, "young_modulus_GPa": null, "poisson_ratio": null, "elastically_stable": null, "elastic_constants_GPa": null, "density_g_per_cm3": 7.97}, "structure": {"cell": {"a": 16.363, "b": 5.648, "c": 5.505, "beta": 90.09}, "sites": [["Bi", "4c", 0.1756, 0, 0.0138], ["W", "2a", 0, 0.5661, 0], ["W", "2b", 0, 0.07, 0.5], ["Sb", "4c", 0.1727, 0.4658, 0.4877], ["O", "4c", 0.0089, 0.3619, 0.7523], ["O", "4c", 0.0082, 0.8689, 0.7466], ["O", "4c", 0.1128, 0.1397, 0.4663], ["O", "4c", 0.1099, 0.6403, 0.0331], ["O", "4c", 0.2447, 0.3163, 0.239], ["O", "4c", 0.2563, 0.8139, 0.2592]], "relaxed_in": "r²SCAN", "starting_structure": "a calculated one from the Materials Project"}, "ground_state": {"method": "r²SCAN", "program": "dft", "energy_above_hull_meV_per_atom": 13, "magnetic_order": "none"}, "notes_on_the_results": {"notes": ["A strain of about 1% moves atoms by up to 0.16 Å, too far for the stresses to be taken as linear in it, so there are no reliable elastic constants. The crystal is very soft along that motion, or unstable. Atoms of the site O1, counting that element's sites in the structure's order, move furthest, one of them roughly along [01−1], under the strain ε₂ = −1%, ε₄ = +1.5% (x along a and y in the plane of a and b).", "A linear fit to the stresses all the same gives, in GPa, C₁₁ = 97.6, C₁₂ = 24.0, C₁₃ = 50.2, C₂₂ = 79.3, C₂₃ = 5.8, C₃₃ = 169, C₄₄ = 21.2, C₅₅ = 52.8, C₆₆ = 54.2, C₁₅ = 0.4, C₂₅ = −2.7, C₃₅ = −3.7, C₄₆ = −4.2 (atoms relaxed under strains of about 1%, x along a and y in the plane of a and b). Hill's mean of those gives a bulk modulus of 52.9 GPa and a shear modulus of 39.6 GPa. These numbers may be far off, and don't count as results.", "The remaining notes are on the crystal's structure and ground state.", "Without spin–orbit coupling, a wide gap in r²SCAN of an oxide of Bi is typically within about 10% of the measured edge of absorption."]}, "run_times": {"this_property": ["r²SCAN relaxation in a fixed cell for the elastic constants, 6 runs (18 atoms, 75 k-points): from 2.0 min (7 steps) to 4.3 min (9 steps) on 4 vCPUs (Intel Xeon), summing to 17 min.", "r²SCAN relaxation in a fixed cell for the elastic constants, 2 runs (18 atoms, 75 k-points): 23 s (6 steps) and 45 s (8 steps) on 16 vCPUs.", "Together these used 86 vCPU-minutes."]}}